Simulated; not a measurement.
{"formula": "Mg6NiCrO8", "space_group": "P4/mmm", "property": "effective masses", "method": {"name": "r²SCAN+U without spin–orbit coupling or phonons, as the bare bands' conductivity masses, averaged over each edge's carriers at 300 K", "program": "The DFT code and BoltzTraP2 26.3.1", "known_error": "We have no test on magnets, whose masses depend strongly on the functional and the U."}, "notes": ["A carrier's mass is the harmonic mean over directions.", "The distance to the next band is the least at one k-point, among the states within 0.1 eV of the edge.", "The moments are held in their order, which a real crystal may have lost at 300 K. Another order, even of nearly the same energy, can halve or double a heavy mass.", "Values are capped at 50 mₑ. A heavier mass is only rough, and the interpolation's noise can make it far too light.", "The calculated cell is nearly 16 copies of a smaller one. That folds the bands, so the next band can be the same one, brought from another wavevector.", "These masses can depend strongly on the U, and with the same U two codes differed by a quarter in one of our tests. Real carriers in such a crystal may hop as small polarons, which are left out.", "The remaining notes are on the crystal's structure and ground state.", "In our tests on oxides, the gap in r²SCAN with a U missed measured ones by 0.5 eV on average, and was about as often too wide as too narrow.", "r²SCAN+U can choose the wrong magnetic order, or give one to a crystal that really has none."], "caution": "Some of these results are doubtful; see the notes after them.", "values": {"electron_mass_mₑ": 1.6, "electron_masses_by_direction_mₑ": {"in the ab plane": 1.1, "along c": "over 50"}, "electron_density_of_states_mass_mₑ": 2.9, "effective_density_of_conduction_states_at_300_K_per_cm3": 1.3e+20, "distance_to_the_next_conduction_band_of_its_spin_eV": 0.28, "hole_mass_mₑ": 1.2, "hole_masses_by_direction_mₑ": {"in the ab plane": 8.2, "along c": 0.44}, "hole_density_of_states_mass_mₑ": 3.6, "effective_density_of_valence_states_at_300_K_per_cm3": 1.7e+20, "distance_to_the_next_valence_band_of_its_spin_eV": 1.78}, "structure": {"cell": {"a": 4.179, "c": 8.654}, "sites": [["Mg", "1a", 0, 0, 0], ["Mg", "1b", 0, 0, 0.5], ["Mg", "4i", 0, 0.5, 0.2429], ["Ni", "1c", 0.5, 0.5, 0], ["Cr", "1d", 0.5, 0.5, 0.5], ["O", "2e", 0, 0.5, 0.5], ["O", "2f", 0, 0.5, 0], ["O", "2g", 0, 0, 0.2507], ["O", "2h", 0.5, 0.5, 0.2396]], "relaxed_in": "r²SCAN+U (U = 2.4 eV on Ni and 1 eV on Cr)", "starting_structure": "a calculated one from the Alexandria database"}, "ground_state": {"method": "r²SCAN+U", "program": "dft", "energy_above_hull_meV_per_atom": 111, "magnetic_order": "antiferromagnetic"}, "notes_on_the_results": {"notes": ["Electrons: 1.07 mₑ in the ab plane and over 3500 along c, with a harmonic mean of 1.60. Their density-of-states mass, with all bands and valleys, is 2.94 mₑ. At the edge's own wavevector, the next band of its spin lies 0.47 eV higher. Among the states within 0.1 eV of the edge, that vertical distance falls to about 0.28 eV.", "The gap of these bands, 1.10 eV, is well under HSE06's, 2.61, but HSE06 can overstate the gaps of such compounds, so either may be the nearer.", "The remaining notes are on the crystal's structure and ground state.", "The lowest calculated mixture of competing phases rests on the fitted energy of Ni, with which that metal's compounds are usually off by 0.1 eV for each of its atoms, and seldom by over 0.3. Alloys and other metal-rich compounds of Ni are left out in r²SCAN+U, and one of them might lower the mixture.", "Against the structure on which the magnetic orders were first compared, the lowest one's relaxation strains the crystal by up to 3.4% and shifts atoms by up to 0.14 Å."]}, "run_times": {"this_property": ["r²SCAN+U single point with band energies, 6 runs (32 atoms, 150 k-points, spin-polarised): from 15 s (bands at 1 k-point) to 1.7 min (bands at 320 k-points) on 16 vCPUs (AMD EPYC), summing to 5.8 min.", "BoltzTraP2, band interpolation and Boltzmann transport (32 atoms, 6 bands, 447 irreducible k-points): 4 s on 4 vCPUs (Intel Xeon).", "Together these used 94 vCPU-minutes."]}}